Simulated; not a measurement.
{"formula": "Y2Fe5Co12", "space_group": "R-3m", "property": "orbital make-up of the electronic states", "method": {"name": "r²SCAN, with Löwdin's projections of the states", "program": "our DFT code", "known_error": "In our tests on 61 crystals, our DFT code and VASP agreed within 0.05 eV on a centre and 1 point on a share nine times in ten, but another choice of orbitals often changes a share by 10 to 60% of itself, and typically moves a centre by 0.1 eV, or by 0.3 for an early metal's d and 0.7 for a metal's p."}, "notes": ["Our DFT code projects the states on free atoms' orbitals, made orthogonal by Löwdin's method, and our own script averages over energy, so counts and shares are approximate.", "A shell's centre is the mean energy of the middle 80% of its filled states, over all its element's atoms, and its marks are the means around their 10% and 90% points. Its count includes its share of the bonds, so a formally empty shell has one too.", "Energies are from the Fermi level, and states are counted down to −12 eV, or −17 for Y 4d. A shell may have gaps between its marks, so its centre is a mean and needn't be a level. Weight in a distant band can pull a mark far out, and the centre too.", "Densities of states are of both spins, and are converged to about 5%, except beside narrow peaks and in dips. Those at the Fermi level are averaged over about 0.1 eV, so beside a steep edge they take in its tail.", "The rest of the states lies in shells that aren't named, such as most elements' outer s, or in no orbital, as between the atoms. Most metals' empty p shells aren't projected on, so their neighbours' counts and shares take in part of that weight.", "The d shell of Y is wide enough to take in part of the neighbours' states, so its weight in the filled states and at the Fermi level can be too high.", "The remaining notes are on the crystal's structure and ground state.", "r²SCAN puts the magnetic metals Cr, Fe and Co too low in energy beside many of their compounds, so one that has been made can seem unstable, most of all where that element is among its competing phases.", "r²SCAN can give a metal moments that are too large, or that the real one lacks, and can choose the wrong order."], "structure": {"cell": {"a": 8.349, "c": 12.221}, "sites": [["Y", "6c", 0, 0, 0.3423], ["Fe", "6c", 0, 0, 0.0952], ["Fe", "9d", 0.5, 0, 0.5], ["Co", "18f", 0.2889, 0, 0], ["Co", "18h", 0.1664, 0.8336, 0.4906]], "relaxed_in": "r²SCAN", "starting_structure": "a calculated one from the Alexandria database"}, "values": {"filled_shells": {"Y 4d": {"electrons_per_atom": 2.3, "centre_eV": -2.62, "lower_mark_eV": -5.2, "upper_mark_eV": -0.6}, "Fe 3d": {"electrons_per_atom": 6.7, "centre_eV": -2.95, "lower_mark_eV": -5.0, "upper_mark_eV": -1.2}, "Co 3d": {"electrons_per_atom": 7.8, "centre_eV": -2.74, "lower_mark_eV": -4.6, "upper_mark_eV": -1.0}}, "states_at_the_fermi_level_per_eV_per_atom": 0.8, "mean_states_per_eV_per_atom_in_ranges_from_the_fermi_level": {"−1.5 to 0 eV": 0.87, "−0.3 to 0 eV": 0.7, "0 to 0.3 eV": 0.83, "0 to 1.5 eV": 1.0}, "shares_at_the_fermi_level_percent": {"Co 3d": 65, "Fe 3d": 17, "Y 4d": 6, "the rest": 12}, "states_at_the_fermi_level_per_eV_per_atom_of_its_element": {"Y 4d": 0.45, "Fe 3d": 0.51, "Co 3d": 0.83}}, "ground_state": {"method": "r²SCAN", "program": "our DFT code", "energy_above_hull_meV_per_atom": 85, "magnetic_order": "ferromagnetic"}, "notes_on_the_results": {"notes": ["Within 1.5 eV of the Fermi level the density of states, per eV and atom and averaged over about 0.1 eV, is highest (1.63) at the lower end of that range. Within 1.5 eV of the Fermi level it is lowest (0.51) at −0.35 eV."]}, "run_times": {"this_property": ["Our DFT code, r²SCAN single point with density of states (19 atoms, 6×6×6 k-mesh, 11×11×11 k-mesh for the density of states, spin-polarised): 2.4 min on 16 vCPUs (Intel Xeon)."]}}